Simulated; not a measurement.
{"formula": "Hf2TiPt9", "space_group": "P4/mmm", "property": "orbital make-up of the electronic states", "method": {"name": "r²SCAN, with Löwdin's projections of the states", "program": "our DFT code", "known_error": "In our tests on 61 crystals, our DFT code and VASP agreed within 0.05 eV on a centre and 1 point on a share nine times in ten, but another choice of orbitals often changes a share by 10 to 60% of itself, and typically moves a centre by 0.1 eV, or by 0.3 for an early metal's d and 0.7 for a metal's p."}, "notes": ["Our DFT code projects the states on free atoms' orbitals, made orthogonal by Löwdin's method, and our own script averages over energy, so counts and shares are approximate.", "A shell's centre is the mean energy of the middle 80% of its filled states, over all its element's atoms, and its marks are the means around their 10% and 90% points. Its count includes its share of the bonds, so a formally empty shell has one too.", "Energies are from the Fermi level, and states are counted down to −12 eV, or −17 for Hf 5d and Ti 3d. A shell may have gaps between its marks, so its centre is a mean and needn't be a level. Weight in a distant band can pull a mark far out, and the centre too.", "Densities of states are of both spins, and are converged to about 5%, except beside narrow peaks and in dips. Those at the Fermi level are averaged over about 0.1 eV, so beside a steep edge they take in its tail.", "The rest of the states lies in shells that aren't named, such as most elements' outer s, or in no orbital, as between the atoms. Most metals' empty p shells aren't projected on, so their neighbours' counts and shares take in part of that weight.", "These states are calculated without spin–orbit coupling, which would split Hf 5d and Pt 5d."], "values": {"filled_shells": {"Hf 5d": {"electrons_per_atom": 2.9, "centre_eV": -4.59, "lower_mark_eV": -7.1, "upper_mark_eV": -1.9}, "Ti 3d": {"electrons_per_atom": 2.7, "centre_eV": -3.66, "lower_mark_eV": -6.6, "upper_mark_eV": -1.4}, "Pt 5d": {"electrons_per_atom": 8.9, "centre_eV": -4.3, "lower_mark_eV": -6.6, "upper_mark_eV": -1.8}}, "states_at_the_fermi_level_per_eV_per_atom": 0.12, "mean_states_per_eV_per_atom_in_ranges_from_the_fermi_level": {"−1.5 to 0 eV": 0.37, "−0.3 to 0 eV": 0.05, "0 to 0.3 eV": 0.43, "0 to 1.5 eV": 1.02}, "shares_at_the_fermi_level_percent": {"Ti 3d": 56, "Pt 5d": 23, "Hf 5d": 7, "the rest": 15}, "states_at_the_fermi_level_per_eV_per_atom_of_its_element": {"Hf 5d": 0.05, "Ti 3d": 0.82, "Pt 5d": 0.038}}, "structure": {"cell": {"a": 3.979, "c": 11.937}, "sites": [["Hf", "2g", 0, 0, 0.3307], ["Ti", "1a", 0, 0, 0], ["Pt", "1c", 0.5, 0.5, 0], ["Pt", "2e", 0, 0.5, 0.5], ["Pt", "2h", 0.5, 0.5, 0.331], ["Pt", "4i", 0, 0.5, 0.1615]], "relaxed_in": "r²SCAN", "starting_structure": "a calculated one from the Alexandria database"}, "ground_state": {"method": "r²SCAN", "program": "our DFT code", "energy_above_hull_meV_per_atom": 8, "magnetic_order": "none"}, "notes_on_the_results": {"notes": ["Within 1.5 eV of the Fermi level the density of states, per eV and atom and averaged over about 0.1 eV, is highest (1.57) at +0.55 eV. Within 1.5 eV of the Fermi level it is lowest (0.042) at −0.20 eV."]}, "run_times": {"this_property": ["Our DFT code, r²SCAN single point with density of states (12 atoms, 243 k-points, 1,734-point k-mesh for the density of states): 30 s on 16 vCPUs (AMD EPYC)."]}}